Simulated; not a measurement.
{"formula": "La6GeSb2Se3", "space_group": "C2/m", "property": "relaxed structure and formation energy", "method": {"name": "r²SCAN+rVV10", "program": "dft"}, "notes": ["A learned potential took the relaxation's first steps, and DFT finished it. No distortion of lower symmetry was looked for, except any that an order of spins or orbitals brings, so the crystal may be unstable against one.", "The values with spin–orbit coupling rest on a further run, with no atom moved. All the others leave it out.", "The hull is built from a list of measured and predicted phases of these elements, in the same method. Most of those were relaxed by a learned potential and then loosely by DFT, which in a few left the potential's cell as it was.", "The states at the Fermi level are averaged over about 0.1 eV.", "A label such as La1 counts that element's sites, in the structure's order.", "The formation energy is relative to double hcp La, diamond Ge, rhombohedral Sb and trigonal Se.", "Our list of phases has no other structure of this formula, so none was compared."], "values": {"formation_energy_eV_per_atom": -1.835, "energy_above_hull_meV_per_atom": 25, "cohesive_energy_eV_per_atom": 5.43, "band_gap_eV": 0.0, "states_at_fermi_level_per_eV_per_atom": 0.35, "unenhanced_sommerfeld_coefficient_mJ_per_K2_per_mol_of_atoms": 0.83, "density_g_per_cm3": 6.21, "volume_Å3_per_atom": 30.89, "magnetic_order": "none", "formation_energy_with_spin_orbit_eV_per_atom": -1.837, "band_gap_with_spin_orbit_eV": 0.0, "states_at_fermi_level_with_spin_orbit_per_eV_per_atom": 0.35, "dimensions_of_bonding": 3, "is_polar": false, "nearest_neighbours_Å": {"La–Ge": 3.05, "La–Se": 3.08, "La–Sb": 3.18}, "neighbours": {"La1": "1 Ge at 3.05 Å, 3 Se (2 at 3.10 and 1 at 3.19 Å) and 2 Sb at 3.18 Å", "La2": "3 Se (1 at 3.08 and 2 at 3.10 Å) and 3 Sb (2 at 3.18 and 1 at 3.19 Å)", "La3": "2 Ge at 3.08 Å, 3 Se (1 at 3.13 and 2 at 3.20 Å) and 1 Sb at 3.19 Å", "Ge": "6 La (2 at 3.05 and 4 at 3.08 Å) [octahedron]", "Sb": "6 La (4 at 3.18 and 2 at 3.19 Å) [octahedron]", "Se1": "6 La (2 at 3.08 and 4 at 3.20 Å) [SeLa₆ octahedron]", "Se2": "6 La (4 at 3.10, 1 at 3.13 and 1 at 3.19 Å) [SeLa₆ octahedron]"}, "lowest_mixture_of_other_formulas": [{"formula": "La6Sb5Se", "space_group": "C2/m", "share_of_atoms": 0.4, "formation_energy_eV_per_atom": -1.66, "structure_is_from": "Alexandria"}, {"formula": "La10Ge3Se7", "space_group": "C2/m", "share_of_atoms": 0.333, "formation_energy_eV_per_atom": -1.968, "structure_is_by_analogy": true}, {"formula": "La4GeSe3", "space_group": "I4/mmm", "share_of_atoms": 0.267, "formation_energy_eV_per_atom": -2.027, "structure_is_from": "Alexandria"}], "energy_above_that_mixture_meV_per_atom": 25}, "structure": {"cell": {"a": 19.284, "b": 4.448, "c": 8.854, "beta": 102.52}, "sites": [["La", "4i", 0.1622, 0, 0.0747], ["La", "4i", 0.1635, 0, 0.5885], ["La", "4i", 0.4979, 0, 0.2388], ["Ge", "2a", 0, 0, 0], ["Sb", "4i", 0.3329, 0, 0.6657], ["Se", "2c", 0, 0, 0.5], ["Se", "4i", 0.3318, 0, 0.1661]], "relaxed_in": "r²SCAN+rVV10", "before_relaxation": {"source": "a calculated one from the Alexandria database", "space_group": "C2/m", "cell": {"a": 19.359, "b": 4.462, "c": 8.888, "beta": 102.62}, "sites": [["La", "4i", 0.1625, 0, 0.0744], ["La", "4i", 0.1634, 0, 0.5887], ["La", "4i", 0.4979, 0, 0.2392], ["Ge", "2a", 0, 0, 0], ["Sb", "4i", 0.3328, 0, 0.6657], ["Se", "2c", 0, 0, 0.5], ["Se", "4i", 0.3319, 0, 0.1663]]}}, "notes_on_the_results": {"notes": ["Through its 3 Se, each La shares edges with 3 La, and corners with 9 La (La–Se–La 87 to 180°). That count leaves out Ge and Sb.", "No lower state came from starting with parallel spins."], "on_the_method": {"known_error": "On compounds with a large volume per atom in our tests, it missed measured formation enthalpies by 0.06 eV per atom and volumes by 1.7% on average. Its competing phases and elements may have used any of our builds. Put on one zero, their energies agreed within 0.13 meV per atom in nine of ten, but about one magnetic run in fifty ended in another state."}}, "run_times": {"relaxation_and_ground_state": ["The learned potential PET-MAD, first guess at the structure, which DFT may not use (12 atoms): 8 s on 4 vCPUs (Intel Xeon).", "r²SCAN+rVV10 single point (12 atoms, 24 k-points, spin-polarised): 26 s on 4 vCPUs (Intel Xeon).", "r²SCAN+rVV10 single point, 4 runs (12 atoms): from 8 s (96 k-points, light settings) to 22 s (270 k-points) on 16 vCPUs (AMD EPYC), summing to 54 s.", "r²SCAN+rVV10 relaxation (12 atoms, 120 k-points, 5 steps): 19 s on 16 vCPUs (AMD EPYC).", "r²SCAN+rVV10 single point with band energies (12 atoms, 144 k-points, bands at 204 k-points): 32 s on 16 vCPUs (AMD EPYC).", "r²SCAN+rVV10 single point with density of states (12 atoms, 64 k-points, 512-point k-mesh for the density of states): 19 s on 16 vCPUs (AMD EPYC).", "r²SCAN+rVV10+SOC single point with density of states (12 atoms, 64 k-points, 512-point k-mesh for the density of states): 93 s on 16 vCPUs (AMD EPYC).", "Together these used 60 vCPU-minutes."]}}